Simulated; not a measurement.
{"formula": "Rb2MgThTe4", "space_group": "P2/m", "property": "refractive index and optical absorption", "method": {"name": "r²SCAN+rVV10 by independent particles, moved to HSE06's gap, without excitons, local fields, phonons or spin–orbit coupling", "program": "dft", "known_error": "In our tests on 54 crystals with direct gaps over 1.2 eV, it missed the refractive index measured below the gap by 3% on average, while Abbe numbers were about a quarter too high, and absorption near the edge was often only half the measured."}, "notes": ["If p, d or f levels of Te form a band edge, spin–orbit coupling mixes them, which can brighten a weak or forbidden transition, though not one that parity forbids, and can shrink the spread between polarisations.", "The onsets share the error of HSE06's gap. In our tests on 150 semiconductors to which it gave 1 to 4 eV, HSE06 missed the measured gap by 0.3 eV on average, and was up to about 1 eV too narrow in ionic ones.", "The remaining notes are on the crystal's structure and ground state.", "The gap in r²SCAN+rVV10 is typically 20 to 30% too narrow, by our tests.", "With spin–orbit coupling a gap in r²SCAN+rVV10 is usually too narrow, so it needn't be nearer the real one than the gap without."], "caution": "Some of these results are doubtful; see the notes after them.", "structure": {"cell": {"a": 7.736, "b": 4.538, "c": 8.853, "beta": 107.66}, "sites": [["Rb", "1a", 0, 0, 0], ["Rb", "1e", 0.5, 0.5, 0], ["Mg", "1f", 0, 0.5, 0.5], ["Th", "1g", 0.5, 0, 0.5], ["Te", "2m", 0.2235, 0, 0.6934], ["Te", "2n", 0.2602, 0.5, 0.2933]], "relaxed_in": "r²SCAN+rVV10", "starting_structure": "a calculated one from the Alexandria database"}, "values": {"refractive_index_at_long_wavelengths": 2.49, "electronic_permittivity": 6.19, "refractive_index_at_589_nm": 2.81, "refractive_index_at_589_nm_by_polarisation": {"perpendicular to the ab plane": 2.6, "along a": 2.91, "along b": 2.92}, "birefringence_at_long_wavelengths": 0.167, "birefringence_at_589_nm": 0.324, "abbe_number": null, "onset_of_direct_absorption_at_1_per_μm_eV": 2.4, "onset_above_band_gap_eV": 0.56, "onset_of_direct_absorption_at_10_per_μm_eV": 2.79, "direct_absorption_at_589_nm_per_μm": 0.42, "efficiency_of_an_ideal_solar_cell_0.5_μm_thick_by_direct_absorption_percent": 13.7}, "ground_state": {"method": "r²SCAN+rVV10", "program": "dft", "energy_above_hull_meV_per_atom": 32, "magnetic_order": "none"}, "notes_on_the_results": {"notes": ["Every transition is moved up by 0.26 eV, which makes the least direct gap 1.84 eV, as in HSE06. That is also its band gap, to within 0.02 eV.", "The transition across r²SCAN+rVV10's least direct gap, at Γ, is weak: its Kane energy 2|p|²/m is 0.06 eV, as a mean over polarisations. The first transition at that point whose mean Kane energy is 1 eV or more lies 0.96 eV higher.", "Direct absorption that is under 1 per μm, but can still matter in a thick piece, begins at the least direct gap of 1.84 eV.", "Some polarisation reaches 1 per μm at 2.11 eV, and at 2.72 eV all of them do, a spread of 0.61 eV. The first polarisation lies along b and the last at 6° from c, 90° apart.", "Up to 9 eV, the mean ε₂, smoothed by 0.1 eV, has peaks of 7.2 at 3.9 eV and 8.9 at 6.0 eV.", "Light of 589 nm lies above the direct gap, so the index there is the real part of a complex one, which we haven't tested and which can change fast with the wavelength. The mean index rises by 0.3878 from 656 to 486 nm, for an Abbe number of 4.7, which doesn't count, since the crystal absorbs at or near those wavelengths.", "Sunlight (AM1.5G) offers 18.7 mA/cm² above the band gap of 1.83 eV, of which a film 500 nm thick on a mirror, with no reflection at its front, absorbs 9.8. With only the radiative loss of a perfect absorber with that gap, a film's efficiency would be 13.7%.", "Spin–orbit coupling, which is left out, narrows the least direct gap by 0.20 eV, and may move the onsets by as much. The absorption at 589 nm could then be much stronger."]}, "run_times": {"this_property": ["HSE06 single point with band energies (8 atoms, 45 k-points, bands at 10 k-points): 21 s on 16 vCPUs (Intel Xeon).", "r²SCAN+rVV10 single point with independent-particle optics (8 atoms, 60 k-points, 30-point k-mesh for the optics, 115 bands, k·p interpolation between the k-points): 85 s on 4 vCPUs (Intel Xeon).", "r²SCAN+rVV10 single point with independent-particle optics (8 atoms, 60 k-points, 1 k-point for the optics, 30 empty bands): 36 s on 4 vCPUs (Intel Xeon).", "Together these used 14 vCPU-minutes."]}}